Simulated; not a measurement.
{"formula": "Nb2MoTe4Se2", "space_group": "R3m", "property": "magnetic moments under pressure", "method": {"name": "r²SCAN+rVV10, from cells of slightly less and more volume with the shape and atoms relaxed, at 0 K", "program": "dft", "known_error": "In our tests of r²SCAN on three strongly magnetic metals, the net moment's fall with pressure was within 12% of the measured one in two of them, but three times too small in YFe₂, and in 29 crystals whose d ln m/d ln V was 1 or more, another meta-GGA found no magnetic order in half, and typically differed by a factor of two in the rest."}, "notes": ["Its molecules, chains or layers are only weakly bound to one another, so the modulus, and any slope per GPa, is rough.", "The values leave out spin–orbit coupling.", "The remaining notes are on the crystal's structure and ground state.", "r²SCAN+rVV10 can give a metal moments that are too large, or that the real one lacks, and can choose the wrong order."], "caution": "The crystal's structure or ground state is in some doubt; see the notes after the results.", "structure": {"cell": {"a": 3.551, "c": 62.033}, "sites": [["Nb", "3a", 0, 0, 0], ["Nb", "3a", 0, 0, 0.4494], ["Mo", "3a", 0, 0, 0.2243], ["Te", "3a", 0, 0, 0.0857], ["Te", "3a", 0, 0, 0.1464], ["Te", "3a", 0, 0, 0.303], ["Te", "3a", 0, 0, 0.3637], ["Se", "3a", 0, 0, 0.8655], ["Se", "3a", 0, 0, 0.9165]], "relaxed_in": "r²SCAN+rVV10", "starting_structure": "a calculated one from the Alexandria database"}, "values": {"log_moment_slope_with_log_volume": 0.9, "hydrostatic_bulk_modulus_GPa": 32.8}, "ground_state": {"method": "r²SCAN+rVV10", "program": "dft", "energy_above_hull_meV_per_atom": 85, "magnetic_order": "ferrimagnetic", "kind_of_order_is_decided_in_this_method": false}, "notes_on_the_results": {"notes": ["With 2% less and more volume (steps of 0.02 in ln V), and the shape and atoms relaxed, in the same magnetic order, the pressure changes by +0.73 and −0.58 GPa, which is a bulk modulus of 32.8 GPa. Each 1% of volume changes a by 0.16% and c by 0.67%.", "The integral of the spin density's size, which is 0.20 μB per atom, changes by −1.72% when squeezed and by +1.88% when stretched, so d ln m/d ln V is 0.90. The net moment changes by 0.000 and +0.003 μB per formula unit.", "The remaining notes are on the crystal's structure and ground state.", "The crystal's relaxation began in space group P3m1 with 9 atoms in the primitive cell, and didn't keep that symmetry.", "The magnetic order is undecided, since the lowest states are too close to rank with confidence. Its opposed Nb moments are equal, as in an antiferromagnet, and it counts as ferrimagnetic only because no symmetry relates their sites."]}, "run_times": {"this_property": ["r²SCAN+rVV10 relaxation in a fixed cell, 9 runs (36 atoms, 108 k-points, spin-polarised): from 6.1 min (3 steps) to 16 min (5 steps) on 16 vCPUs (Intel Xeon), summing to 1.7 h."]}}